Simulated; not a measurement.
{"formula": "YFe2O4", "space_group": "R-3m", "property": "surface energy and work function", "of": {"face": "(1 0 -1 10)", "termination": "O, with Fe (out of FeO) at 0.76 Å, O at 1.92 Å, O (out of FeO) at 2.31 Å, Y at 2.48 Å, FeO at 2.67 Å and O at 3.83 Å beneath it as cut"}, "method": {"name": "r²SCAN on a slab", "program": "dft", "known_error": "In our r²SCAN tests on four faces of Fe and Ni, work functions were 0.25 to 1.0 eV too low, and Fe's mean surface energy matched measurement; other magnets' are untested."}, "notes": ["The slab was started in the crystal's magnetic order, and no other was tried at the face.", "The surface stress is rough: in our test on one face of a metal, it went from 0.8 to 1.9 N/m with the mesh and the thickness.", "The moments are sizes, for each element's outermost atoms, however deep those lie. Each is within a sphere whose radius is about 0.4 of its atom's shortest bond, so a change in that bond at the face changes the value by that alone.", "The cut isn't flat, but goes round some atoms.", "The cut breaks 17.7 Fe–O (2.01 to 2.10 Å) and 4.4 Y–O (2.28 Å) bonds per nm², for the two new faces together.", "The slab's atoms weren't shaken in DFT, so any distortion that orders the orbitals at the face may have been missed. In our tests with a U on six faces whose ions have a choice of orbitals, shaking lowered two surface energies, by 12 and 23%.", "The slab is bare and stoichiometric. A learned potential (PET-OMat) chose its cut and starting positions, from which r²SCAN relaxed it, with its middle held. A reconstruction may have been missed, and no other thickness was tried.", "The remaining notes are on the crystal's structure and ground state.", "Without a U, r²SCAN can turn an insulating oxide or halide with moments into a metal.", "r²SCAN can give a metal moments that are too large, or that the real one lacks, and can choose the wrong order.", "r²SCAN puts the magnetic metals Cr, Fe and Co too low in energy beside many of their compounds, so this crystal's energy above the hull may be too high."], "caution": "Some of these results are doubtful; see the notes after them.", "values": {"surface_energy_J_per_m2": 1.11, "work_function_eV": 4.41, "tensile_surface_stress_averaged_over_directions_N_per_m": 1.3, "outer_atoms_move_out_from_slab_middle_A": {"O": -0.38}, "moment_within_spheres_of_topmost_atoms_μB": {"Fe": 3.66}, "their_moment_within_spheres_in_the_crystal_μB": {"Fe": 3.55}}, "structure": {"cell": {"a": 3.483, "c": 24.701}, "sites": [["Y", "3a", 0, 0, 0], ["Fe", "6c", 0, 0, 0.2119], ["O", "6c", 0, 0, 0.1272], ["O", "6c", 0, 0, 0.2909]], "relaxed_in": "r²SCAN", "starting_structure": "a calculated one from the Materials Project", "slab": {"atoms": 42, "thickness_A": 11.5, "surface_cell": {"a": 3.45, "b": 13.08, "gamma": 90.0}}}, "ground_state": {"method": "r²SCAN", "program": "dft", "energy_above_hull_meV_per_atom": 65, "magnetic_order": "antiferromagnetic", "kind_of_order_is_decided_in_this_method": false}, "notes_on_the_results": {"notes": ["Relaxing moves O atoms by up to 1.0 Å, so the values are of a face that has rearranged, and may no longer end as it was cut.", "Relaxed in a learned potential, the crystal itself gains a little by distorting, which may have lowered this surface energy by up to 0.05 J/m².", "In r²SCAN+U (U = 2.5 eV on Fe) the crystal is a metal. Here it's relaxed and cut without the U, which our slabs keep only for closed shells, or for magnets with a clear gap. The slab's d or f electrons may still have settled in other orbitals than the crystal's, which isn't checked directly.", "The remaining notes are on the crystal's structure and ground state.", "The magnetic order is undecided, since the states that were compared may fill their orbitals differently.", "In its magnetic order, a distortion strains the crystal by up to 0.9% and shifts atoms by up to 0.07 Å, which is averaged out in the structure that is given."]}, "run_times": {"this_property": ["The learned potential PET-OMat, first guess at the structure, which DFT may not use (14 atoms): 12 s on 4 vCPUs (AMD EPYC).", "The learned potential PET-OMat, screening and relaxations of candidate slabs, 5 runs: from 43 s (at most 96 atoms, 1 face) to 4.5 min (at most 96 atoms, 12 faces) on 16 vCPUs, summing to 8.9 min.", "r²SCAN relaxation in a fixed cell, 3 runs (spin-polarised, cell with vacuum): from 1.7 min (42 atoms, 33 k-points, 6 steps) to 6.8 min (70 atoms, 24 k-points, 7 steps) on 16 vCPUs (AMD EPYC), summing to 13 min.", "r²SCAN single point, 6 runs (spin-polarised): from 49 s (14 atoms, 1,360 k-points) to 4.4 min (70 atoms, 40 k-points, cell with vacuum) on 16 vCPUs (AMD EPYC), summing to 14 min.", "Together these used 9.7 vCPU-hours.", "These runs were for 3 cuts of its faces together."]}}